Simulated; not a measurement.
{"formula": "NaTlMnBr4", "space_group": "P2_1/m", "property": "Bader charges", "method": {"name": "r²SCAN+U+rVV10 (U = 1.7 eV on Mn), with Bader's analysis of the density", "program": "our DFT code", "known_error": "In our tests on over 100 crystals, our DFT code's and VASP's mean charges of an element differed by 0.01 e in the median, and by about 0.3 e at most, in perchlorates, where our DFT code's match a calculation with all the electrons."}, "notes": ["A Bader charge is not an oxidation state: in a salt it's usually smaller, and in an alloy it also counts how the atoms share the space.", "Our own script averages the atoms' charges, and gives any maximum of the density on a bond between two like atoms of a non-metal or metalloid to those atoms.", "The values leave out spin–orbit coupling.", "The remaining notes are on the crystal's structure and ground state.", "In our tests on five chlorides and bromides, the gap in r²SCAN with a U was up to 1.5 eV too narrow.", "With spin–orbit coupling a gap in r²SCAN+U+rVV10 is usually too narrow, so it needn't be nearer the real one than the gap without.", "r²SCAN+U+rVV10 can choose the wrong magnetic order, or give one to a crystal that really has none."], "structure": {"cell": {"a": 7.055, "b": 7.326, "c": 8.757, "beta": 107.1}, "sites": [["Na", "2e", 0.2259, 0.25, 0.0609], ["Tl", "2e", 0.2258, 0.25, 0.5526], ["Mn", "2e", 0.7669, 0.25, 0.1778], ["Br", "2e", 0.5368, 0.25, 0.9019], ["Br", "2e", 0.5784, 0.25, 0.3773], ["Br", "4f", -0.013, 0.0075, 0.7748]], "relaxed_in": "r²SCAN+U+rVV10 (U = 1.7 eV on Mn)", "starting_structure": "a calculated one from the Alexandria database"}, "values": {"mean_charges_e": {"Na": 0.89, "Tl": 0.72, "Mn": 1.28, "Br": -0.72}, "mean_basin_volumes_Å3": {"Na": 10.4, "Tl": 32.1, "Mn": 14.2, "Br": 39.9}}, "ground_state": {"method": "r²SCAN+U+rVV10", "program": "our DFT code", "energy_above_hull_meV_per_atom": 74, "magnetic_order": "antiferromagnetic"}, "run_times": {"this_property": ["Our DFT code, r²SCAN+U+rVV10 single point with Bader charges (28 atoms, 48 k-points, spin-polarised): 83 s on 16 vCPUs (Intel Xeon)."]}}